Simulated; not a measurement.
{"formula": "HgSO4", "space_group": "Pmn2_1", "property": "relaxed structure and ground state", "method": {"name": "vdW-DF-cx", "program": "VASP 6.6.1", "in_general": "The crystal is relaxed with density functional theory in VASP, a plane-wave PAW code, using vdW-DF-cx, a nonlocal van der Waals functional, with spin. DFT starts from a learned potential's guess (PET-MAD or PET-OMat) where that lies near the starting structure, and from the starting structure too where the guess goes far. A few collinear magnetic orders are tried wherever a moment survives, and the relaxation keeps the starting symmetry unless such an order lowers it. All this is at 0 K, for perfectly ordered crystals, without zero-point energy, spin–orbit coupling or a Hubbard U. VASP gives the energies, forces and stresses, and our own optimiser moves the atoms and the cell, with the stress corrected for the finite cutoff."}, "structure": {"cell": {"a": 6.6, "b": 4.805, "c": 4.866}, "sites": [["Hg", "2a", 0, 0.1837, 0], ["S", "2a", 0, 0.6777, 0.4885], ["O", "2a", 0, 0.3715, 0.4365], ["O", "2a", 0, 0.7169, 0.7913], ["O", "4b", 0.1788, 0.8154, 0.3523]], "relaxed_in": "vdW-DF-cx", "starting_structure": "a measured one from the Crystallography Open Database", "before_relaxation": {"space_group": "Pmn2_1", "cell": {"a": 6.572, "b": 4.778, "c": 4.812}, "sites": [["Hg", "2a", 0, 0.1724, 0], ["S", "2a", 0, 0.6745, 0.4944], ["O", "2a", 0, 0.3709, 0.432], ["O", "2a", 0, 0.7124, 0.7893], ["O", "4b", 0.1791, 0.8104, 0.3561]]}}, "values": {"volume_Å3_per_atom": 12.86, "density_g_per_cm3": 6.38, "formation_energy_eV_per_atom": -1.06, "band_gap_eV": 1.45, "least_direct_gap_eV": 1.85, "magnetic_order": "none"}, "measured": ["Measured at an unlisted temperature: a = 6.572 Å, b = 4.778 Å and c = 4.812 Å (Zeitschrift für Kristallographie 153, 121, 1980; COD 8103528). The relaxed volume is 2.1% larger. In the measured cell, the relaxed fractional coordinates put every atom within 0.06 Å of its measured place."], "notes_on_the_results": {"notes": ["Relaxed HgSO₄: space group Pmn2_1, 12 atoms in the primitive cell, 12.86 Å³ per atom, 6.38 g/cm³", "Neighbours: Hg has 7 O at 2.24 to 2.76 Å [1 more O at 2.89 Å]. S has 4 O (2 at 1.49 and 2 at 1.51 Å). O1 has 1 S at 1.49 Å and 1 Hg at 2.31 Å (S–O–Hg 123°). O2 has 1 S at 1.49 Å and 2 Hg at 2.46 and 2.76 Å. O3 has 1 S at 1.51 Å and 2 Hg at 2.24 and 2.73 Å.", "Formation energy: −1.060 eV per atom, from β-Hg (space group I4/mmm; vdW-DF-cx puts this form 13 meV per atom lower than α-Hg), orthorhombic S₈ (space group Fddd) and O₂ molecules.", "Magnetism: no moments survive from a start with parallel spins.", "Band gap (vdW-DF-cx): 1.45 eV, indirect, from the zone-boundary point k = (0.5, 0, 0.5) to Γ. The least direct gap is 1.85 eV, at Γ. Here k is in the reciprocal axes of the conventional cell."]}, "run_times": {"this_calculation": ["VASP, vdW-DF-cx single point (12 atoms, 36 k-points, spin-polarised, light settings): 59 s on 16 vCPUs (AMD EPYC).", "The learned potential PET-OMat, finite-difference Hessian to precondition DFT's relaxation, 3 runs (12 atoms): 9 s each on 4 vCPUs (AMD EPYC), summing to 27 s.", "VASP, vdW-DF-cx relaxation, 3 runs (12 atoms): from 1.8 min (36 k-points, 4 steps) to 3.5 min (144 k-points, 3 steps) on 16 vCPUs (AMD EPYC), summing to 7.2 min.", "VASP, vdW-DF-cx single point with band energies (12 atoms, 72 k-points, bands at 142 k-points): 2.1 min on 16 vCPUs (AMD EPYC).", "Together these used 2.8 vCPU-hours."]}}